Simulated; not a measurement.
{"formula": "SrAl2S4", "space_group": "Fddd", "property": "point defect", "of": {"defect": "Mn on Al's site", "site": ["Al", "32h", 0.084, 0.303, 0.2499]}, "method": {"name": "r²SCAN supercell at one k-point, searched from several starting structures in PBEsol, corrected for its size, and set against HSE06's band edges", "program": "VASP 6.6.1, with our DFT code for the band edges and the permittivity, and pydefect 0.10.1 for the correction", "known_error": "Twenty-nine levels of Ti to Cu, nearly all in tetrahedral semiconductors, were 0.2 eV from measured ones on average, but both in gaps of over 3.5 eV were 0.8 too high; formation energies were 0.5 eV off for Schottky and Frenkel pairs, nearly all in halides, and a like calculation of neutral oxygen vacancies was 0.8 eV off."}, "notes": ["The remaining notes are on the crystal's structure and ground state.", "The gap in r²SCAN is typically 20 to 30% too narrow, by our tests."], "caution": "Some of these results are doubtful; see the notes after them.", "values": {"host_band_gap_eV": 4.81, "stable_charges": [1, 0, -1], "further_charges_may_be_stable": true, "transition_levels": [{"charges": "+1/0", "above_valence_band_eV": 1.02, "below_conduction_band_eV": 3.79}, {"charges": "0/-1", "above_valence_band_eV": 1.8, "below_conduction_band_eV": 3.01}], "formation_energy_with_fermi_level_at_valence_band_top_eV": {"+3": 0.3, "+2": -0.22, "+1": -0.35, "0": 0.67, "-1": 2.48, "-2": 7.84, "-3": 12.8}, "formation_energy_with_fermi_level_in_mid_gap_eV": 0.07, "growth_for_these_energies": {"favours_the_defect": "most", "chemical_potentials_from_elements_at_0_K_eV": {"Mn": -2.14, "Al": -3.33}, "in_equilibrium_with": ["solid SrS from the Materials Project", "solid MnS from the Materials Project", "solid MnS₂ (structure by analogy)"]}, "unpaired_electrons": {"+1": 3, "0": 4, "-1": 5}, "capture_of_a_carrier": {"charge_before": 0, "captures": "electron", "zero_phonon_line_eV": 3.01, "relaxation_energy_eV": 0.66, "mean_phonon_energy_meV": 36, "huang_rhys_factor": null, "classical_barrier_to_nonradiative_capture_eV": null, "emission_peak_if_radiative_eV": 2.35, "emission_width_at_300_K_eV": 0.47}}, "structure": {"origin_choice": 2, "cell": {"a": 12.174, "b": 20.55, "c": 21.04}, "sites": [["Sr", "8a", 0.125, 0.125, 0.125], ["Sr", "8b", 0.125, 0.125, 0.625], ["Sr", "16g", 0.125, 0.125, 0.3736], ["Al", "32h", 0.084, 0.303, 0.2499], ["Al", "32h", 0.1219, 0.2627, 0.7504], ["S", "32h", 0.0007, 0, 0.9189], ["S", "32h", 0.0009, 0.2503, 0.6693], ["S", "32h", 0.0097, 0.3459, 0.4992], ["S", "32h", 0.014, 0.0747, 0.7507]], "relaxed_in": "r²SCAN", "starting_structure": "a calculated one from the Materials Project"}, "ground_state": {"method": "r²SCAN", "program": "our DFT code", "energy_above_hull_meV_per_atom": 0, "magnetic_order": "none"}, "notes_on_the_results": {"notes": ["Charges from +4 to −4 were calculated, in a supercell of 56 atoms whose images lie 11.9 Å apart. There, at one mean-value k-point, away from Γ, VASP relaxed 58 defect structures with PBEsol, and then, with r²SCAN, the best at each charge that the defect held. A relaxation stops, often at its first step in the second functional, once it is predicted to gain under 4 meV more in the first or 8 meV in the second, and that gain is counted. One that runs out of steps may have up to 50 meV left. The size correction (after Kumagai and Oba) uses a static permittivity of 7.4 to 8.2 by axis. Of two sites it is on the one that is lowest at a charge of +4, by 0.37 eV in PBEsol. Its other charges were started only there, and on another site its levels may differ.", "Aligned by the mean electrostatic potential, HSE06's valence-band top lies 0.44 eV below r²SCAN's, and its conduction-band bottom 0.21 eV above r²SCAN's, whose gap is 4.16 eV with the supercell's settings. Unless it is said below, a deep level stays put while those edges move, so its depth changes by that edge's shift.", "At a charge of +1, with three unpaired electrons and 90% of the atoms' spin on one Mn, it has 4 S at 2.21 Å, where Al had 4 S at 2.24 to 2.27 Å. At a charge of 0, with four unpaired electrons and 96% of the atoms' spin on one Mn, it has 4 S at 2.28 to 2.33 Å, where Al had 4 S at 2.24 to 2.27 Å. At a charge of −1, with five unpaired electrons and 97% of the atoms' spin on one Mn, it has 4 S at 2.36 to 2.42 Å, where Al had 4 S at 2.24 to 2.27 Å.", "At a charge of 0 the defect can capture an electron from the conduction-band bottom, which frees 3.01 eV. The atoms then move, by 3.0 amu^½ Å in mass-weighted distance, and give 0.66 eV to phonons, so the emission peaks at 2.35 eV. Of that relaxation, 0.21 eV is the correction for the cell's size, mostly for the ions' polarisation beyond it. The motion and its forces are only those within the cell. By the forces that set off that motion, the phonons' mean energy is 36 meV. That makes the band 0.36 eV wide at half its height in the cold, and 0.47 eV at 300 K. The classical barrier to capture and the Huang–Rhys factor are too sensitive to the small forces that were left on the initial structure to be given. Any error in HSE06's gap passes into these energies. Stiff modes rule the phonons' mean energy, so a Huang–Rhys factor made from it would be a lower bound. This isn't the light of a transition within Mn's own d or f shells, which wasn't calculated. In our tests in GaN, this method's emission peaks were 0.15 to 0.9 eV too low.", "Where Mn has a partly filled d or f shell, its levels are less sure, since r²SCAN misplaces such a shell. At a charge of +3 a state with three unpaired electrons lay lowest in PBEsol, but had some of its charge in a band. So the one that was kept, with five unpaired electrons, may be an excited state, and that charge more stable than it seems.", "With the Fermi level at the valence-band top, the formation energy is 2.17 eV at a charge of +4 and 18.42 eV at −4. By these runs those charges are never stable, and in a larger cell the defect may not keep them.", "Elemental Mn is taken as antiferromagnetic, body-centred cubic δ-Mn. That came out below α-Mn, the real form at room temperature, in the collinear magnetic orders that we calculated. With the Fermi level less than 0.35 eV above the valence-band top, or less than 2.34 eV below the conduction-band bottom, its energy is below zero, so it would form until it had pushed the Fermi level back.", "The size correction reaches 1.9 eV, so the energy at a charge of +3 and −3 is less sure. Only the nearest neighbours are listed, so longer bonds may be left out. HSE06 often makes so wide a gap too narrow, by a few tenths of an eV or, in the widest, by over 2 eV, so levels may lie further from one edge or both than is given, and one just inside the true gap may be missed. The edges' error also passes into the formation energies of charged states, and of those with a shallow or localised carrier."]}, "run_times": {"this_property": ["Our DFT code, r²SCAN single point (56 atoms, 2×2×2 k-mesh): 31 s on 4 vCPUs (AMD EPYC).", "Our DFT code, HSE06 single point with band energies (56 atoms, 4 k-points, bands at 1 k-point): 3.6 min on 32 vCPUs (AMD EPYC).", "Our DFT code, r²SCAN single point with band energies (56 atoms, 3×3×3 k-mesh, bands at 4 k-points): 23 s on 16 vCPUs (AMD EPYC).", "Our DFT code, r²SCAN DFPT Γ-point phonons, permittivity and Born charges with their ground state (56 atoms, 2×2×2 k-mesh, further k-points of its own for the field's response): 3.5 min on 16 vCPUs (AMD EPYC).", "pydefect, finite-size charge corrections, 64 runs: 2 to 3 s each on 4 vCPUs, summing to 2.4 min.", "Its runs, timed or not, include those on the perfect crystal, and any on an element, but not those behind its hull of competing phases."]}}